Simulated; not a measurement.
{"formula": "CeO2", "space_group": "Fm-3m", "property": "a dopant's or impurity's charge states, levels and formation energy", "of": {"defect": "Ti on Ce's site"}, "series": ["Guests on Ce's site in CeO2 (Fm-3m)", "Ti on Ce's site in different crystals"], "results": {"r²SCAN": {"method": {"name": "r²SCAN supercell at one k-point, searched from several starting structures in PBEsol, corrected for its size, and set against HSE06's band edges, with the energies of the states that are stable or nearly so from a larger supercell of 117 atoms", "program": "VASP 6.6.1 for the supercells and the alignment of the band edges, and our DFT code for the host's permittivities, gap in HSE06 and competing phases, with our own scripts for the search, the relaxations and the size correction", "known_error": "As it's run here, against 45 measured levels of 3d metals on a site (19 in Si or Ge), this method was 0.21 eV off on average, or 17% of the gap (101% at worst), and mostly too high, where guessing mid-gap is 24% off. Any that it didn't find in the gap (8) count as at its edge. That missed our pass mark, since it often mistook the change from one guest to another. As it's run here, 30 levels of 3d metals were 0.19 eV from measured ones on average, or 22% of their mean depth, and mostly too high. Any that it didn't find in the gap (1) count as at its edge. The tests of the method as it's run here weren't blind: the calculation, and our rules for which values count, were refined after results on those cases had been seen, though nothing was fitted to them. With earlier builds and no larger supercell, a blind test passed our mark on 28 levels of Ti to Cu, nearly all in tetrahedral semiconductors, whose depths were 0.18 eV from measured ones on average (21% of the mean depth), though both in gaps of over 3.5 eV were 0.8 eV too high. Formation energies were checked only for 8 interstitial 3d metals in Si, and were 0.43 eV (16%) from measured ones on average, and mostly too low.", "formation_energies": "They are VASP's, all lowered by 0.14 eV, which is our DFT code's difference from it on single points at a charge of 0, each with its own elements. That is because VASP's PAW files here are lighter. At a charge of +4 the shifted energy still lies about 0.21 eV above our DFT code's."}, "values": {"host_band_gap_in_HSE06_eV": 3.63, "stable_charges": [3, 2, 0], "further_charges_may_be_stable": true, "transition_levels": [{"charges": "+3/+2", "above_valence_band_eV": 0.9, "below_conduction_band_eV": 2.72}, {"charges": "+2/0", "above_valence_band_eV": 1.33, "below_conduction_band_eV": 2.29}], "formation_energy_with_fermi_level_at_valence_band_top_eV": {"+3": -1.87, "+2": -0.96, "+1": 0.85, "0": 1.7}, "formation_energy_with_fermi_level_in_mid_gap_eV": 1.7, "growth_for_these_energies": {"favours_the_defect": "most", "chemical_potentials_from_elements_at_0_K_eV": {"Ti": -5.04, "Ce": -6.21}, "in_equilibrium_with": ["solid TiO₂ from the Materials Project"]}, "unpaired_electrons": {"+3": 1, "+2": 0, "0": 0}}, "bader_charges": {"method": "Bader's partition of r²SCAN's density in our DFT code, on VASP's structures and spins, in units of e. They are usually much smaller than formal charges.", "by_the_cell's_charge": {"+4": {"guest": 2.31, "atom_that_it_replaces": 2.41, "nearest_neighbours": [{"element": "O", "count": 6, "mean_charge": -0.92, "in_the_perfect_crystal": -1.2}]}, "+3": {"guest": 2.31, "atom_that_it_replaces": 2.41, "nearest_neighbours": [{"element": "O", "count": 5, "mean_charge": -1.02, "in_the_perfect_crystal": -1.2}]}, "+2": {"guest": 2.32, "atom_that_it_replaces": 2.41, "nearest_neighbours": [{"element": "O", "count": 5, "mean_charge": -1.09, "in_the_perfect_crystal": -1.2}]}, "0": {"guest": 2.31, "atom_that_it_replaces": 2.41, "nearest_neighbours": [{"element": "O", "count": 4, "mean_charge": -1.22, "in_the_perfect_crystal": -1.2}]}}}, "second_code": {"method": "Our DFT code repeated the stable states in r²SCAN as single points on VASP's structures and spins, with its own PAW files and its own energies of the elements. It then searched each for a lower electronic state, with the spin free and the atoms held. The structures, the band edges, any change in a larger supercell and any hydrogen-like estimate are taken from the first calculation, so those aren't checked.", "levels_above_valence_band": {"(+3/+2)": {"VASP_eV": 0.9, "dft_eV": 1.0, "difference_as_percent_of_the_gap": 2.8}, "(+2/0)": {"VASP_eV": 1.33, "dft_eV": 1.36, "difference_as_percent_of_the_gap": 0.9}}, "formation_energy_from_the_elements_in_mid_gap": {"VASP_eV": 3.02, "dft_eV": 2.87, "difference_as_percent": -4.8}, "search_by_charge": {"+4": "It found no state more than 0.05 eV lower.", "+3": "It found no state more than 0.05 eV lower.", "+2": "It found no state more than 0.05 eV lower.", "0": "It found no state more than 0.05 eV lower."}}, "g0w0": {"method": "Our DFT code ran G₀W₀ from r²SCAN, without spin–orbit coupling, on the host's own cell, with a k-mesh of 4×4×4, and on the defect's closed shells, with the supercell's 60 sites and one k-point. A closed shell's quasiparticle gives the level with the atoms held, and our own code corrects that for the cell's size, taking its charge as a point. VASP's energy of the relaxation that follows is added where an electron leaves, and subtracted where one arrives. A level that takes several electrons at once is the mean of its steps. These levels weren't converged in the cell's size or checked against measurements, and a d or f level can depend strongly on the functional from which G₀W₀ starts.", "host's_gap_eV": 3.35, "levels": {"(+3/+2)": {"r²SCAN's_level_as_percent_of_HSE06's_gap": 25, "G₀W₀'s_level_above_its_valence_band_eV": 0.71, "as_percent_of_its_gap": 21, "steps": [{"from_charge": 2, "to_charge": 3, "G₀W₀'s_level_with_the_atoms_held_eV": 0.07, "r²SCAN's_relaxation_energy_eV": 0.78, "change_in_a_larger_supercell_eV": -0.14}]}}}}, "HSE06": {"method": {"name": "HSE06 supercell at one k-point, with the atoms relaxed from where r²SCAN left them after a search in PBEsol, and corrected for its size, with r²SCAN's changes of energy in a larger supercell of 117 atoms", "program": "Our DFT code, after the semilocal runs in VASP 6.6.1, with our own scripts for the search, the relaxations and the size correction", "known_error": "As it's run here, against 45 measured levels of 3d metals on a site (19 in Si or Ge), this method was 0.18 eV off on average, or 16% of the gap (101% at worst), where guessing mid-gap is 24% off. Any that it didn't find in the gap (7) count as at its edge. That missed our pass mark, since it often mistook the change from one guest to another. As it's run here, 30 levels of 3d metals were 0.18 eV from measured ones on average, or 21% of their mean depth. Any that it didn't find in the gap (5) count as at its edge. The tests of the method as it's run here weren't blind: the calculation, and our rules for which values count, were refined after results on those cases had been seen, though nothing was fitted to them."}, "values": {"host_band_gap_eV": 3.63, "stable_charges": [3, 2, 0], "further_charges_may_be_stable": true, "transition_levels": [{"charges": "+3/+2", "above_valence_band_eV": 1.18, "below_conduction_band_eV": 2.45}, {"charges": "+2/0", "above_valence_band_eV": 1.58, "below_conduction_band_eV": 2.05}], "capture_of_a_carrier": {"charge_before": 3, "captures": "electron", "zero_phonon_line_eV": 2.45, "relaxation_energy_eV": 1.06, "mean_phonon_energy_meV": 92, "huang_rhys_factor": 11.4, "classical_barrier_to_nonradiative_capture_eV": 0.46, "emission_peak_if_radiative_eV": 1.39, "emission_width_at_300_K_eV": 0.76}}}, "DD-RSH-CAM": {"method": {"name": "DD-RSH-CAM supercell at one k-point, with the atoms relaxed from where r²SCAN left them after a search in PBEsol, and corrected for its size, with r²SCAN's changes of energy in a larger supercell of 117 atoms", "program": "Our DFT code, after the semilocal runs in VASP 6.6.1, with our own scripts for the search, the relaxations and the size correction", "known_error": "As it's run here, against 42 measured levels of 3d metals on a site (19 in Si or Ge), this method was 0.23 eV off on average, or 19% of the gap (89% at worst), where guessing mid-gap is 24% off. Any that it didn't find in the gap (7) count as at its edge. That missed our pass mark, since it often mistook the change from one guest to another. It gave no value for 3 more. As it's run here, 27 levels of 3d metals were 0.44 eV from measured ones on average, or 51% of their mean depth. We count that as a miss. Any that it didn't find in the gap (7) count as at its edge. It gave no value for 3 more, which may be the harder ones. The tests of the method as it's run here weren't blind: the calculation, and our rules for which values count, were refined after results on those cases had been seen, though nothing was fitted to them."}, "values": {"host_band_gap_eV": 5.13, "stable_charges": [3, 2, 0], "further_charges_may_be_stable": true, "transition_levels": [{"charges": "+3/+2", "above_valence_band_eV": 1.67, "below_conduction_band_eV": 3.47}, {"charges": "+2/0", "above_valence_band_eV": 1.89, "below_conduction_band_eV": 3.24}], "capture_of_a_carrier": {"charge_before": 3, "captures": "electron", "zero_phonon_line_eV": 3.47, "relaxation_energy_eV": 1.29, "mean_phonon_energy_meV": 100, "huang_rhys_factor": 12.9, "classical_barrier_to_nonradiative_capture_eV": 0.93, "emission_peak_if_radiative_eV": 2.18, "emission_width_at_300_K_eV": 0.86}}}}, "agreement": "The functionals r²SCAN, HSE06 and DD-RSH-CAM agree that this defect can turn positive (a donor level), and that it is stable at a charge of +3, +2 and 0. A level counts here however deep it is, and needn't dope the crystal. Further charges may be stable in each. Of the levels that can be compared, (+3/+2) differs most: r²SCAN, HSE06 and DD-RSH-CAM put it 25%, 33% and 33% of the way up their gaps, and differ by 8% of the gap. These results aren't independent: the hybrids start from r²SCAN's structures and spins, or from each other's, and try no other charge, and r²SCAN takes HSE06's band edges.", "formation_energy_from_the_elements_in_mid_gap": {"about": "The guest comes from its element at 0 K, and any atom that it replaces returns to its own, so no compound limits their chemical potentials. The Fermi level is in the middle of HSE06's gap, and each method has its own lowest charge there. The elements have r²SCAN's structures and magnetic orders in each method, but for weak moments and moves worth under 0.05 eV, and any change that r²SCAN found in a larger supercell is added in each, except as the notes on HSE06 say. Unless it's noted otherwise, the r²SCAN and rev-vdW-DF2 values are VASP's, shifted by our DFT code's difference from it on single points in r²SCAN. The HSE06 value comes from the same code and supercells as its levels, with no dispersion forces. The rev-vdW-DF2 value comes from single points in VASP on r²SCAN's structures and spins, at each charge within 0.5 eV of the lowest in r²SCAN. HSE06's and rev-vdW-DF2's formation energies haven't been checked against measurements. HSE06's value rests on elemental Ce and Ti, and a hybrid is poorly suited to a metal with partly filled d bands.", "r²SCAN": {"program": "VASP, shifted towards our DFT code", "charge": 0, "energy_eV": 2.87}, "HSE06": {"program": "our DFT code", "charge": 0, "energy_eV": 3.12, "by_charge_with_fermi_level_at_valence_band_top_eV": {"+3": -1.21, "+2": -0.04, "0": 3.12}}, "rev-vdW-DF2": {"program": "VASP, shifted towards our DFT code", "charge": 0, "energy_eV": 2.79}, "agreement": {"on_the_sign": "they agree", "spread_eV": 0.33, "spread_as_percent_of_the_mean_size": 11}}, "explaining_quantities": {"about": "These are for the first supercell, and the charges that came out stable, except those whose energy is only an estimate. Each functional relaxes from the last one's structure, and stops once it's predicted to gain under 8 meV more (16 in r²SCAN, after its first step), so distances may be a few hundredths of an Å off its own minimum, or still the last one's. One k-point can split bonds that should be equal, by as much as 6% for a soft centre in a narrow gap, and so a splitting of that size doesn't show a real distortion. A guest's move off its site may be false too. Orbitals are Kohn–Sham ones at the supercell's one k-point, which misses the band edges, and count from that functional's own valence-band top with no correction for the cell's charge, so they aren't transition levels. The nearest atoms needn't all be bonded.", "host_band_edges_on_r²SCAN's_structure_with_the_mean_potentials_aligned": {"r²SCAN": {"valence_band_top_eV": 0.0, "conduction_band_bottom_eV": 2.16}, "HSE06": {"valence_band_top_eV": -0.56, "conduction_band_bottom_eV": 3.07}}, "host_static_permittivity_in_r²SCAN_principal_values": [28.2, 28.2, 28.2], "r²SCAN": {"moments_and_shares": "within VASP's atomic spheres", "nearest_atoms_of_the_replaced_atom_Å": {"O": [2.35, 2.35, 2.35, 2.35, 2.35, 2.35, 2.35, 2.35]}, "by_charge": {"+4": {"is_settled": false, "nearest_atoms_Å": {"O": [1.9, 1.9, 1.92, 1.98, 2.01, 2.11, 2.77, 3.06]}, "guest_off_its_site_Å": 0.72, "largest_move_of_a_host_atom_Å": 1.3, "the_cell's_moment_μB": 0, "highest_filled_orbital": {"eV": -0.05, "percent_on_the_guest": 0}, "lowest_empty_orbital": {"eV": 2.2, "percent_on_the_guest": 0}}, "+3": {"nearest_atoms_Å": {"O": [1.88, 1.89, 1.93, 1.93, 2.12, 2.61, 2.78, 2.83]}, "guest_off_its_site_Å": 0.62, "largest_move_of_a_host_atom_Å": 1.24, "the_cell's_moment_μB": 1, "moment_on_the_guest_μB": -0.02, "highest_filled_orbital": {"eV": -0.03, "percent_on_the_guest": 1}, "lowest_empty_orbital": {"eV": 1.0, "percent_on_the_guest": 0}}, "+2": {"nearest_atoms_Å": {"O": [1.9, 1.94, 1.94, 1.95, 2.07, 2.58, 2.76, 2.88]}, "guest_off_its_site_Å": 0.53, "largest_move_of_a_host_atom_Å": 1.33, "the_cell's_moment_μB": 0, "highest_filled_orbital": {"eV": 0.4, "percent_on_the_guest": 0}, "lowest_empty_orbital": {"eV": 2.18, "percent_on_the_guest": 0}}, "0": {"nearest_atoms_Å": {"O": [1.92, 1.92, 1.92, 1.92, 2.63, 2.64, 2.65, 2.66]}, "guest_off_its_site_Å": 0.01, "largest_move_of_a_host_atom_Å": 0.45, "the_cell's_moment_μB": 0, "highest_filled_orbital": {"eV": 0.01, "percent_on_the_guest": 0}, "lowest_empty_orbital": {"eV": 2.2, "percent_on_the_guest": 0}}}}, "HSE06": {"moments_and_shares": "Hirshfeld's and Voronoi's, in our DFT code", "nearest_atoms_of_the_replaced_atom_Å": {"O": [2.35, 2.35, 2.35, 2.35, 2.35, 2.35, 2.35, 2.35]}, "by_charge": {"+4": {"is_settled": false, "nearest_atoms_Å": {"O": [1.89, 1.89, 1.91, 1.98, 1.98, 2.12, 2.79, 3.19]}, "guest_off_its_site_Å": 0.75, "largest_move_of_a_host_atom_Å": 1.39, "the_cell's_moment_μB": 0, "highest_filled_orbital": {"eV": -0.07, "percent_on_the_guest": 0}, "lowest_empty_orbital": {"eV": 3.79, "percent_on_the_guest": 1}}, "+3": {"nearest_atoms_Å": {"O": [1.85, 1.85, 1.89, 1.9, 2.17, 2.84, 2.95, 2.98]}, "guest_off_its_site_Å": 0.72, "largest_move_of_a_host_atom_Å": 1.31, "the_cell's_moment_μB": 1, "moment_on_the_guest_μB": 0.0, "highest_filled_orbital": {"eV": -0.04, "percent_on_the_guest": 1}, "lowest_empty_orbital": {"eV": 2.62, "percent_on_the_guest": 1}}, "+2": {"nearest_atoms_Å": {"O": [1.88, 1.91, 1.91, 1.93, 2.09, 2.76, 2.9, 2.94]}, "guest_off_its_site_Å": 0.58, "largest_move_of_a_host_atom_Å": 1.38, "the_cell's_moment_μB": 0, "highest_filled_orbital": {"eV": 0.53, "percent_on_the_guest": 0}, "lowest_empty_orbital": {"eV": 3.75, "percent_on_the_guest": 0}}, "0": {"nearest_atoms_Å": {"O": [1.89, 1.89, 1.89, 1.89, 2.73, 2.74, 2.74, 2.74]}, "guest_off_its_site_Å": 0.0, "largest_move_of_a_host_atom_Å": 0.47, "the_cell's_moment_μB": 0, "highest_filled_orbital": {"eV": -0.06, "percent_on_the_guest": 0}, "lowest_empty_orbital": {"eV": 3.72, "percent_on_the_guest": 0}}}}, "DD-RSH-CAM": {"moments_and_shares": "Hirshfeld's and Voronoi's, in our DFT code", "nearest_atoms_of_the_replaced_atom_Å": {"O": [2.35, 2.35, 2.35, 2.35, 2.35, 2.35, 2.35, 2.35]}, "by_charge": {"+4": {"is_settled": false, "nearest_atoms_Å": {"O": [1.89, 1.89, 1.89, 1.97, 1.98, 2.12, 2.81, 3.23]}, "guest_off_its_site_Å": 0.76, "largest_move_of_a_host_atom_Å": 1.43, "the_cell's_moment_μB": 0, "highest_filled_orbital": {"eV": -0.07, "percent_on_the_guest": 0}, "lowest_empty_orbital": {"eV": 5.22, "percent_on_the_guest": 8}}, "+3": {"nearest_atoms_Å": {"O": [1.84, 1.85, 1.86, 1.87, 2.17, 2.95, 2.98, 3.06]}, "guest_off_its_site_Å": 0.75, "largest_move_of_a_host_atom_Å": 1.35, "the_cell's_moment_μB": 1, "moment_on_the_guest_μB": -0.01, "highest_filled_orbital": {"eV": -0.03, "percent_on_the_guest": 1}, "lowest_empty_orbital": {"eV": 3.59, "percent_on_the_guest": 1}}, "+2": {"nearest_atoms_Å": {"O": [1.86, 1.88, 1.89, 1.93, 2.09, 2.89, 2.96, 2.98]}, "guest_off_its_site_Å": 0.6, "largest_move_of_a_host_atom_Å": 1.4, "the_cell's_moment_μB": 0, "highest_filled_orbital": {"eV": 0.53, "percent_on_the_guest": 0}, "lowest_empty_orbital": {"eV": 5.24, "percent_on_the_guest": 1}}, "0": {"nearest_atoms_Å": {"O": [1.87, 1.87, 1.87, 1.87, 2.78, 2.79, 2.79, 2.79]}, "guest_off_its_site_Å": 0.0, "largest_move_of_a_host_atom_Å": 0.49, "the_cell's_moment_μB": 0, "highest_filled_orbital": {"eV": -0.12, "percent_on_the_guest": 0}, "lowest_empty_orbital": {"eV": 5.21, "percent_on_the_guest": 0}}}}}, "structure": {"host": {"relaxed_in": "r²SCAN", "relaxed_by": "our DFT code", "cell": {"a": 5.438}, "sites": [["Ce", "4a", 0, 0, 0], ["O", "8c", 0.25, 0.25, 0.25]], "starting_structure": "a measured one from the Crystallography Open Database"}, "defect_in_r²SCAN": {"supercell_vectors_Å": [[-2.719, 5.438, 8.156], [8.156, 5.438, 2.719], [-8.156, 5.438, -2.719]], "the_16_nearest_atoms_from_the_guest_by_charge_Å": {"+4, not settled": [["O", 1.28, -0.64, -1.24], ["O", 1.21, -0.63, 1.32], ["O", -1.28, -0.71, -1.24], ["O", -1.32, -0.63, 1.33], ["O", 0.14, 1.85, -0.77], ["O", -1.21, 1.71, -0.2], ["O", -1.32, 2.13, 1.19], ["O", 1.43, 2.2, 1.57], ["Ce", 2.71, -2.06, 0.06], ["Ce", -0.05, -2.09, -2.71], ["Ce", -2.75, -2.05, 0.12], ["Ce", -0.03, -2.03, 2.81], ["O", 1.39, -3.34, 1.41], ["O", 1.31, -3.41, -1.36], ["Ce", 2.75, 0.61, -2.71], ["Ce", 2.62, 0.78, 2.81]], "+3": [["O", -0.92, -0.82, -1.42], ["O", -1.09, -1.06, 1.12], ["O", 1.46, -0.78, 1.0], ["O", -0.79, 1.48, 0.96], ["O", 1.45, 1.54, -0.13], ["O", 1.74, -0.95, -1.69], ["O", -1.04, 1.9, -1.75], ["O", 1.69, 1.78, -1.42], ["Ce", -2.44, -2.35, -0.28], ["Ce", 0.34, -2.36, 2.49], ["Ce", -2.4, 0.43, 2.45], ["Ce", 0.35, -2.26, -2.97], ["Ce", 3.02, -2.28, -0.35], ["Ce", -2.33, 0.51, -3.01], ["Ce", -2.35, 3.11, -0.36], ["Ce", 3.12, 0.32, 2.47]], "+2": [["O", -0.96, -0.86, -1.4], ["O", 1.4, -0.85, 1.03], ["O", -1.13, -1.11, 1.12], ["O", -0.87, 1.41, 1.03], ["O", 1.36, 1.54, -0.21], ["O", 1.68, -1.04, -1.66], ["O", -1.15, 1.83, -1.72], ["O", 1.64, 1.72, -1.63], ["Ce", -2.49, -2.4, -0.27], ["Ce", 0.28, -2.42, 2.49], ["Ce", -2.44, 0.35, 2.46], ["Ce", 0.29, -2.33, -2.95], ["Ce", 2.95, -2.34, -0.33], ["Ce", -2.41, 0.43, -2.99], ["Ce", -2.42, 3.03, -0.33], ["Ce", 3.05, 0.25, 2.48]], "0": [["O", 1.12, 1.09, -1.11], ["O", 1.12, -1.09, 1.11], ["O", -1.11, 1.09, 1.12], ["O", -1.12, -1.1, -1.11], ["O", -1.52, 1.54, -1.5], ["O", 1.51, -1.55, -1.52], ["O", -1.51, -1.55, 1.53], ["O", 1.53, 1.55, 1.52], ["Ce", -0.03, 2.7, -2.69], ["Ce", 0.04, 2.7, 2.7], ["Ce", -2.7, -2.71, 0.04], ["Ce", -2.71, 0.04, -2.7], ["Ce", 2.7, -2.71, -0.03], ["Ce", 2.71, -0.05, -2.71], ["Ce", -2.7, -0.05, 2.71], ["Ce", 2.71, 0.04, 2.71]]}}}, "notes": {"on all the methods": ["Charges from +4 to −2 were calculated, in a supercell of 60 atoms whose images lie 10.2 Å apart. There, at one mean-value k-point, away from Γ, VASP relaxed 85 defect structures with PBEsol, and then, with r²SCAN, the best at each charge that the defect held. A relaxation stops, often at its first step in the second functional, once it is predicted to gain under 4 meV more in the first or 8 meV in the second (16 after its first step), and that gain is counted. One that runs out of steps may have up to 50 meV left. The size correction (after Kumagai and Oba) uses a static permittivity of 28. Of the structures in PBEsol, 48 began from random distortions, at charges of +4, +3, +2 and 0. Where PBEsol left other forms near the best there, the lowest few were relaxed in r²SCAN too. Last, six in PBEsol began from the best structure of a nearby charge. That stage, with its finds carried to nearby charges, lowered the first supercell's own state by 0.64 eV at +4, 0.19 eV at +1 and 0.17 eV at 0. Since the first supercell's size can decide between close structures, three more of them, at charges of +4 and +3, were relaxed in r²SCAN in a larger one too. No clearly lower state came of that.", "An electron that might trap itself beside it wasn't sought.", "This Ti has no valence electron left to give once the defect's charge is 0, so at +2 and +4 the further holes are on the host's atoms.", "Only the nearest neighbours are listed, so longer bonds may be left out.", "Every value leaves out spin–orbit coupling, which in r²SCAN narrows the host's gap by 0.07 eV (3%).", "The host was relaxed with its symmetry kept. On a coarser k-mesh that both codes took, VASP's gap with the supercell's PAW files differs from our DFT code's in HSE06 by −0.149 eV (−4.1%), and in DD-RSH-CAM by −0.248 eV (−4.8%). The conduction-band bottom is set by our DFT code's gap, so depths below it from VASP's cells would change by as much against VASP's own.", "DD-RSH-CAM's share of exact exchange comes from the electronic permittivity in r²SCAN, and wasn't made self-consistent. Fitted to the screening in the random-phase approximation on r²SCAN's bands, its inverse range is 1.46 Å⁻¹.", "The search can still miss a lower structure. In 91 settled defects of a random sample, twelve further random starting structures at each charge that they held lowered the least energy at some Fermi level by over 0.1 eV in 11, in r²SCAN's first supercell. The median of those falls was 0.4 eV (17% of the gap), and the largest 1.9 eV. Counting unstable charges too, 27 of 424 states fell by over 0.1 eV. This record's values include no such further random structures.", "At a charge of +1 and 0, the stage with random starts replaced the search's earlier state, for a gain of under 0.5 eV. That earlier state didn't go on to any larger supercell or hybrid, where it could be the lower. ", "To scale any error here, 0.1 eV is 2.8% of this crystal's gap in HSE06. The tests and other runs of ours that the methods' notes cite mostly used earlier builds of the programs."], "on r²SCAN": ["Aligned by the mean electrostatic potential, HSE06's valence-band top lies 0.56 eV below r²SCAN's, and its conduction-band bottom 0.91 eV above r²SCAN's, whose gap is 2.16 eV with the supercell's settings. Unless it is said below, a deep level stays put while those edges move, so its depth changes by that edge's shift.", "With r²SCAN, VASP also relaxed the states that are stable or nearly so in a larger supercell, of 117 atoms whose images lie 12.8 Å apart, and corrected them likewise. That changed their energies by +0.47 eV at +4, +0.26 eV at +3, +0.11 eV at +2, −0.07 eV at +1 and +0.05 eV at 0. The results include those changes, while the structures and the relaxation that follows a capture are the first cell's. Any other charge takes the change of the nearest one that was repeated. Counting from the valence-band top, the first cell alone gave (+4/+3) at 0.59 eV; (+3/+2) at 1.05 eV; (+2/0) at 1.36 eV. Not all of that is settled. A still larger cell might move (+4/+3) and (+3/+2) by up to as much again, either way. For the charge +1 the larger cell seems to have fallen into a lower form. Relaxed again in r²SCAN from DD-RSH-CAM's structure, the first cell reaches a like one, 0.13 eV below its earlier state. So at that charge r²SCAN's structure, orbitals and any capture are that form's, as are any single points on it, while its energy is still the larger cell's.", "The level (+2/0) takes more than one electron at once (negative U), and there the charge +1 lies 0.48 eV higher.", "At a charge of 0, it has 4 O at 1.92 Å, where Ce had 8 O at 2.35 Å (of which 4 O are now 2.63 to 2.66 Å away). At a charge of +2, it has 5 O at 1.90 to 2.07 Å, where Ce had 8 O at 2.35 Å (of which 3 O are now 2.58 to 2.88 Å away), and lies 0.5 Å off the site, and one O atom has moved 1.3 Å off its site, and two O have formed a bond of 1.46 Å. At a charge of +3, with one unpaired electron and 75% of the atoms' spin on two O, it has 5 O at 1.88 to 2.12 Å, where Ce had 8 O at 2.35 Å (of which 3 O are now 2.61 to 2.83 Å away), and lies 0.6 Å off the site, and one O atom has moved 1.2 Å towards the defect's site, and two O have formed a bond of 1.33 Å. At a charge of +4, it has 6 O at 1.90 to 2.11 Å, where Ce had 8 O at 2.35 Å (of which 2 O are now 2.77 to 3.06 Å away), and lies 0.7 Å off the site, and 2 O atoms have moved 1.1 to 1.3 Å towards the defect's site, and two O have formed a bond of 1.45 Å.", "At a charge of +1 the defect can capture a hole from the valence-band top, which frees 1.82 eV. Its luminescence isn't settled, since in one parabola the forces would account for under half of the relaxation within the cell (as where a bond forms or breaks, or more rarely where one k-point sets the two states' unlike orientations apart in energy). The atoms then move, by 7.4 amu^½ Å in mass-weighted distance. Any error in HSE06's gap passes into these energies. This capture is at the level (+2/+1), 1.82 eV above the valence-band top and 1.81 eV below the conduction-band bottom. That isn't among the levels above, since the state at a charge of +1 misses being stable by 0.48 eV where it comes nearest. In that state, with one unpaired electron and 83% of the atoms' spin on two O, it has 6 O at 1.91 to 2.50 Å, where Ce had 8 O at 2.35 Å (of which 2 O are now 2.82 to 2.86 Å away), and lies 0.3 Å off the site.", "Where Ti has a partly filled d or f shell, its levels are less sure, since r²SCAN misplaces such a shell. Much of the conduction-band bottom lies on Ce, whose 4f levels r²SCAN misplaces, so the defect's levels are less sure than usual.", "At a charge of +4, some of the holes are in a bond between the host's own O atoms. In r²SCAN the lowest such bond that we found in the perfect crystal, calculated likewise, has its own level (+2/0) 0.62 eV above the valence-band top. The defect's state in r²SCAN lies about as low as it would with such holes in such bonds far away, so they are taken as the host's, and that method counts no charge from +4 up. Whether a charge more positive than +3 is stable isn't known, since that turns on an energy that this method can't give.", "These numbers aren't settled, and are only for information. With the Fermi level at the valence-band top, the formation energy came out at −2.25 eV at a charge of +4. Counted from the valence-band top, the runs put the level (+4/+3) at 0.38 eV.", "O₂ is taken as no richer than at 1000 K and 1 bar, and all else is at 0 K. With the Fermi level less than 0.62 eV above the valence-band top its energy is below zero, so it would form until it had pushed the Fermi level back.", "HSE06 often makes so wide a gap too narrow, by a few tenths of an eV or, in the widest, by over 2 eV, so levels may lie further from one edge or both than is given, and one just inside the true gap may be missed. The edges' error also passes into the formation energies of charged states, and of those with a shallow or localised carrier.", "At a charge of +3 or +2, some of the holes are in a bond between the host's own O atoms. In r²SCAN the lowest such bond that we found in the perfect crystal, calculated likewise, has its own level (+2/0) 0.62 eV above the valence-band top. To move two of the defect's holes into one far away would cost 1.49 eV at +3 and 1.43 eV at +2.", "The chemical potentials rest on energies at 0 K in r²SCAN, by our DFT code, of the elements, the host and any competing phases, each relaxed within its symmetry and searched for lower magnetic states in small cells. Those phases were picked from lists of known and predicted crystals by earlier calculations and learned potentials' estimates, so one may have been missed. Unmeasured cells that seem to be only the host with a little of the guest weren't counted.", "The formation energy depends only on the difference between the two chemical potentials, and other pairs may give the same."], "on HSE06": ["Our DFT code then relaxed the perfect cell and six of the defect's structures in HSE06, on the same lattice. The perfect cell's atoms hardly moved. The valence-band top is the perfect cell's highest level, moved by HSE06's step from its k-point to the true top, and the gap of 3.6 eV is HSE06's by our DFT code.", "At a charge of +4, some of the holes are in a bond between the host's own O atoms. In HSE06 the lowest such bond that we found in the perfect crystal, calculated likewise, has its own level (+2/0) 0.94 eV above the valence-band top. The defect's state in HSE06 lies about as low as it would with such holes in such bonds far away, so they are taken as the host's, and that method counts no charge from +4 up. Whether a charge more positive than +3 is stable isn't known.", "At each structure's end our DFT code searched for a lower electronic state, with the net spin free. The atoms were held in that search, so it can miss a state that is lower only once they have moved. For the states that count it found none more than 0.03 eV lower.", "With r²SCAN, VASP also relaxed the states that are stable or nearly so in a larger supercell, of 117 atoms whose images lie 12.8 Å apart, and corrected them likewise. That changed their energies by +0.47 eV at +4, +0.26 eV at +3, +0.11 eV at +2, −0.07 eV at +1 and +0.05 eV at 0. HSE06 wasn't run in that cell, and its energies at those charges are given the same changes. A still larger cell might move a level by up to as much again, either way. Any other charge takes the change of the nearest one that was repeated. An exception is a charge of +1, where HSE06's energy is changed by +0.06 eV instead. There the larger cell seems to have fallen into a lower form that HSE06's cell already has, and whose gain would otherwise count twice. Relaxed in r²SCAN from HSE06's structure, and corrected likewise, the first cell too ends below its earlier energy, by at least the part that is left out.", "As the Fermi level rises through the gap, the defect's charge seems to go from +4 to +3, then +2, then 0. (+4/+3) isn't settled, and came out 0.69 eV above the valence-band top and 2.94 eV below the conduction-band bottom. (+3/+2) lies 1.18 eV above the valence-band top and 2.45 eV below the conduction-band bottom. (+2/0) lies 1.58 eV above the valence-band top and 2.05 eV below the conduction-band bottom. It takes more than one electron at once (negative U), and there the charge +1 lies 0.69 eV higher. No negative state was found to be stable in the gap.", "Counting from the valence-band top, the study from r²SCAN's energies, in the same gap, has (+4/+3) at 0.38 eV; (+3/+2) at 0.90 eV; (+2/0) at 1.33 eV. Not all of that study's levels are settled.", "At a charge of 0, it has 4 O at 1.89 Å, where Ce had 8 O at 2.35 Å (of which 4 O are now 2.74 Å away). At a charge of +2, it has 5 O at 1.88 to 2.09 Å, where Ce had 8 O at 2.35 Å (of which 3 O are now 2.76 to 2.94 Å away), and lies 0.6 Å off the site, and one O atom has moved 1.4 Å off its site, and two O have formed a bond of 1.42 Å. At a charge of +3, with one unpaired electron and 88% of the atoms' spin on two O, it has 5 O at 1.85 to 2.17 Å, where Ce had 8 O at 2.35 Å (of which 3 O are now 2.84 to 2.98 Å away), and lies 0.7 Å off the site, and one O atom has moved 1.3 Å towards the defect's site, and two O have formed a bond of 1.29 Å. At a charge of +4, it has 6 O at 1.89 to 2.12 Å, where Ce had 8 O at 2.35 Å (of which 2 O are now 2.79 to 3.19 Å away), and lies 0.7 Å off the site, and 2 O atoms have moved 1.2 to 1.4 Å towards the defect's site, and two O have formed a bond of 1.41 Å.", "The defect's own relaxation in HSE06 gained 0.14 eV at +4, 0.18 eV at +3, 0.12 eV at +2, 0.17 eV at +1 and 0.12 eV at 0.", "At a charge of +3 the defect can capture an electron from the conduction-band bottom, which frees 2.45 eV. The atoms then move, by 2.6 amu^½ Å in mass-weighted distance, and give 1.06 eV to phonons, so the emission peaks at 1.39 eV. Of that relaxation, 0.18 eV is the correction for the cell's size, mostly for the ions' polarisation beyond it. The motion and its forces are only those within the cell. By the forces that set off that motion, the phonons' mean energy is 92 meV, and so the Huang–Rhys factor is 11. That makes the band 0.74 eV wide at half its height in the cold, and 0.76 eV at 300 K. The two states' parabolas cross 0.46 eV up, which is the classical barrier to capture without light. Any error in HSE06's gap passes into these energies. Stiff modes rule the phonons' mean energy, so the Huang–Rhys factor is a lower bound. This isn't the light of a transition within Ti's own d or f shells, which wasn't calculated. This hybrid's light, as it's calculated here, wasn't checked against measurement.", "Where Ti has a partly filled d or f shell, its levels are less sure, since its starting structures and spins come from semilocal functionals, and a hybrid too can misplace such a shell. Much of the conduction-band bottom lies on Ce, whose 4f levels r²SCAN misplaces, so the defect's levels are less sure than usual.", "HSE06 often makes so wide a gap too narrow, by a few tenths of an eV or, in the widest, by over 2 eV, so levels may lie further from one edge or both than is given, and one just inside the true gap may be missed.", "The search can miss holes that are trapped on separate anions, and the hybrid was given a further start for them only where its notes say so, on one choice of atoms. So a state with several holes may lie lower than any here, by some tenths of an eV or more, which would move or add levels on the valence band's side.", "At a charge of +3 or +2, some of the holes are in a bond between the host's own O atoms. In HSE06 the lowest such bond that we found in the perfect crystal, calculated likewise, has its own level (+2/0) 0.94 eV above the valence-band top. To move two of the defect's holes into one far away would cost 1.56 eV at +3 and 1.27 eV at +2."], "on DD-RSH-CAM": ["Our DFT code then relaxed the perfect cell and six of the defect's structures in DD-RSH-CAM, on the same lattice. The perfect cell's atoms hardly moved. The valence-band top is the perfect cell's highest level, moved by DD-RSH-CAM's step from its k-point to the true top, and the gap of 5.1 eV is DD-RSH-CAM's by our DFT code. DD-RSH-CAM's share of exact exchange falls from 100% at short range to 15% at long range, which is the inverse of the crystal's electronic permittivity, and is half way between at 0.3 Å. Where a band edge is made of f levels, DD-RSH-CAM's gap can be far too wide. In our tests of CeO₂ and ThO₂, whose f shells are empty, it is 5.0 and 7.3 eV, where HSE06 gives 3.6 and 6.1.", "At a charge of +4, some of the holes are in a bond between the host's own O atoms. In DD-RSH-CAM the lowest such bond that we found in the perfect crystal, calculated likewise, has its own level (+2/0) 1.36 eV above the valence-band top. The defect's state in DD-RSH-CAM lies 0.10 eV higher than it would with such holes in such bonds far away, so they are taken as the host's, and that method counts no charge from +4 up. Whether a charge more positive than +3 is stable isn't known.", "At each structure's end our DFT code searched for a lower electronic state, with the net spin free. The atoms were held in that search, so it can miss a state that is lower only once they have moved. For the states that count it found none more than 0.03 eV lower.", "With r²SCAN, VASP also relaxed the states that are stable or nearly so in a larger supercell, of 117 atoms whose images lie 12.8 Å apart, and corrected them likewise. That changed their energies by +0.47 eV at +4, +0.26 eV at +3, +0.11 eV at +2, −0.07 eV at +1 and +0.05 eV at 0. DD-RSH-CAM wasn't run in that cell, and its energies at those charges are given the same changes. A still larger cell might move a level by up to as much again, either way. Any other charge takes the change of the nearest one that was repeated. An exception is a charge of +1, where DD-RSH-CAM's energy is changed by +0.06 eV instead. There the larger cell seems to have fallen into a lower form that DD-RSH-CAM's cell already has, and whose gain would otherwise count twice. Relaxed in r²SCAN from DD-RSH-CAM's structure, and corrected likewise, the first cell too ends below its earlier energy, by at least the part that is left out.", "As the Fermi level rises through the gap, the defect's charge seems to go from +4 to +3, then +2, then 0. (+4/+3) isn't settled, and came out 0.96 eV above the valence-band top and 4.18 eV below the conduction-band bottom. (+3/+2) lies 1.67 eV above the valence-band top and 3.47 eV below the conduction-band bottom. (+2/0) lies 1.89 eV above the valence-band top and 3.24 eV below the conduction-band bottom. It takes more than one electron at once (negative U), and there the charge +1 lies 0.52 eV higher. No negative state was found to be stable in the gap.", "Counting from the valence-band top, the study from r²SCAN's energies, in HSE06's gap of 3.6 eV, has (+4/+3) at 0.38 eV; (+3/+2) at 0.90 eV; (+2/0) at 1.33 eV. That puts (+4/+3) 3.25 eV, (+3/+2) 2.72 eV and (+2/0) 2.29 eV below HSE06's conduction-band bottom. Not all of that study's levels are settled.", "At a charge of 0, it has 4 O at 1.87 Å, where Ce had 8 O at 2.35 Å (of which 4 O are now 2.79 Å away). At a charge of +2, it has 5 O at 1.86 to 2.09 Å, where Ce had 8 O at 2.35 Å (of which 3 O are now 2.89 to 2.98 Å away), and lies 0.6 Å off the site, and one O atom has moved 1.4 Å off its site, and two O have formed a bond of 1.42 Å. At a charge of +3, with one unpaired electron and 90% of the atoms' spin on two O, it has 5 O at 1.84 to 2.17 Å, where Ce had 8 O at 2.35 Å (of which 3 O are now 2.95 to 3.06 Å away), and lies 0.7 Å off the site, and one O atom has moved 1.3 Å towards the defect's site, and two O have formed a bond of 1.28 Å. At a charge of +4, it has 6 O at 1.89 to 2.12 Å, where Ce had 8 O at 2.35 Å (of which 2 O are now 2.81 to 3.23 Å away), and lies 0.8 Å off the site, and 2 O atoms have moved 1.2 to 1.4 Å towards the defect's site, and two O have formed a bond of 1.40 Å.", "The defect's own relaxation in DD-RSH-CAM gained 0.26 eV at +4, 0.38 eV at +3, 0.27 eV at +2, 0.44 eV at +1 and 0.37 eV at 0.", "At a charge of +3 the defect can capture an electron from the conduction-band bottom, which frees 3.47 eV. The atoms then move, by 2.9 amu^½ Å in mass-weighted distance, and give 1.29 eV to phonons, so the emission peaks at 2.18 eV. Of that relaxation, 0.19 eV is the correction for the cell's size, mostly for the ions' polarisation beyond it. The motion and its forces are only those within the cell. By the forces that set off that motion, the phonons' mean energy is 100 meV, and so the Huang–Rhys factor is 13. That makes the band 0.84 eV wide at half its height in the cold, and 0.86 eV at 300 K. The two states' parabolas cross 0.93 eV up, which is the classical barrier to capture without light. Any error in DD-RSH-CAM's gap passes into these energies. Stiff modes rule the phonons' mean energy, so the Huang–Rhys factor is a lower bound. This isn't the light of a transition within Ti's own d or f shells, which wasn't calculated. This hybrid's light, as it's calculated here, wasn't checked against measurement.", "Where Ti has a partly filled d or f shell, its levels are less sure, since its starting structures and spins come from semilocal functionals, and a hybrid too can misplace such a shell. Much of the conduction-band bottom lies on Ce, whose 4f levels r²SCAN misplaces, so the defect's levels are less sure than usual.", "The search can miss holes that are trapped on separate anions, and the hybrid was given a further start for them only where its notes say so, on one choice of atoms. So a state with several holes may lie lower than any here, by some tenths of an eV or more, which would move or add levels on the valence band's side.", "At a charge of +3 or +2, some of the holes are in a bond between the host's own O atoms. In DD-RSH-CAM the lowest such bond that we found in the perfect crystal, calculated likewise, has its own level (+2/0) 1.36 eV above the valence-band top. To move two of the defect's holes into one far away would cost 1.36 eV at +3 and 1.06 eV at +2."]}, "run_times": ["HSE06 single point, with a search for lower states, in our DFT code, 2 runs (60 atoms): 209 to 368 s each on 8 vCPUs (AMD EPYC).", "HSE06 relaxation, with a search for lower states, in our DFT code, 7 runs (60 atoms): 157 to 2,501 s each on 8 vCPUs (AMD EPYC, Intel Xeon).", "HSE06 band edges of the host in our DFT code (3 atoms): 9 s on 16 vCPUs (AMD EPYC).", "DD-RSH-CAM single point, with a search for lower states, in our DFT code, 2 runs (60 atoms): 497 to 804 s each on 8 vCPUs (AMD EPYC, Intel Xeon).", "DD-RSH-CAM relaxation, with a search for lower states, in our DFT code, 8 runs (60 atoms): 226 to 8,394 s each on 8 vCPUs (AMD EPYC, Intel Xeon).", "DD-RSH-CAM band edges of the host in our DFT code (3 atoms): 10 s on 16 vCPUs (AMD EPYC).", "HSE06 single point of a reference in our DFT code, 2 runs (1 to 2 atoms): 25 to 37 s each on 8 vCPUs (AMD EPYC).", "r²SCAN single point, with a search for lower states, in our DFT code, 5 runs (60 atoms): 40 to 231 s each on 8 vCPUs (AMD EPYC, Intel Xeon).", "r²SCAN single point of a reference in our DFT code, 2 runs (1 to 2 atoms): 3 to 6 s each on 8 vCPUs (AMD EPYC).", "G₀W₀ of the host in our DFT code (3 atoms): 9 s on 16 vCPUs (AMD EPYC).", "G₀W₀ of a doped supercell in our DFT code (60 atoms): 93 s on 16 vCPUs (AMD EPYC)."]}